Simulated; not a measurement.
{"material": "amorphous Ge₀.₆Al₀.₄O₁.₃₁N₀.₃₃ on Si", "family": "amorphous insulators on silicon, germanium and other cubic channels", "design": {"channel": "Si", "host": "Ge", "guest": "Al", "share": 0.4, "nitrogen": 0.2}, "what": "band alignment of amorphous Ge₀.₆Al₀.₄O₁.₃₁N₀.₃₃ and Si(001), as the mean of 10 stacks", "method": "A stack is periodic, with two abrupt interfaces on Si(001), and has no native oxide, interlayer, hydrogen or fixed charge. The insulator has just enough extra anions to take the electrons of the faces' cut bonds. The insulator was melted and quenched between the faces by the learned potential PET-MAD, with every mass set to 25 u, under restraints that keep the channel whole, its back bonds free of anions, the anions apart and the film unpolarised. Then r²SCAN relaxed it for up to about eight steps at one k-point, with the channel's inner planes held, and lined up the two sides by the potentials at their atoms. The insulator's edges are medians over 6 cells of the glass alone, which PET-MAD quenched and r²SCAN relaxed. They are from PBE0 with 1/ε∞ of exact exchange, in one snapshot of PET-MAD's zero-point and 300 K vibrations. The channel's edges are HSE06's at r²SCAN's lattice, with the valence edge raised as spin–orbit coupling raises r²SCAN's. The code is our DFT code, but for the channel's lattice and spin–orbit shift and the glass's ε∞, which are VASP's. The optical permittivity is from r²SCAN in VASP.", "check_against_measurements": {"summary": "This method failed its check, against internal photoemission from one group on 12 channels and photoemission from seven groups on silicon. Between channels, a change in the insulator's conduction edge over the channel's valence edge was 0.68 eV off (root mean square), where 0.5 was allowed and predicting no change gives 0.70. A change of insulator was 0.69 eV off for electrons, against 0.64, and 0.87 for holes, against 0.92. Without silica, both were about twice as far off as predicting no change. Against internal photoemission, the conduction edges of insulators other than silica lay 0.5 eV too low on silicon, on average, and 0.5 eV too high on germanium. Barriers for holes were 0.7 eV too high on average, and Al₂O₃'s and HfO₂'s on silicon 0.9 to 2.3 eV too high. Nine of the alloy channels weren't compared, SiGe among them. The channel's gap, which the barrier for electrons subtracts, is unchecked, as are the density, the permittivity and the bonds.", "properties": {}}, "caveats": ["The potential feels no long-range field, and it sets where the ions near the interface end up, and so the interface's dipole. Melting eight pairs again in r²SCAN moved their mean barriers by up to 0.7 eV, and the standard errors leave that out.", "A stack has a gap if r²SCAN gives it over 0.3 eV at its one k-point. The others are averaged in, and the mean is unsound if they are the majority.", "By our own rule, a cell is partly crystallised if its cations' strongest Bragg peak is over half a perfect crystal's. Glassy ones have 0.15 to 0.4 of it, and some lie between.", "The hybrid's gaps of these glasses can miss those of real films by about 2 eV either way. Silica's is 9.9 eV against a measured 8.9 (Afanas'ev and Stesmans, 2000)."], "percent_of_stacks_with_a_gap": 20.0, "channel_gap_ev": 1.117, "values": {"electron_barrier_ev": null, "hole_barrier_ev": null, "insulator_gap_ev": 5.515, "density_g_cm3": 3.591, "optical_permittivity": 2.921}, "standard_errors_of_sampling": {"electron_barrier_ev": 0.225, "hole_barrier_ev": 0.224, "insulator_gap_ev": 0.084, "density_g_cm3": 0.046, "optical_permittivity": 0.043}, "standard_deviation_between_stacks_ev": 0.68, "with_the_glass_edges_from": {"r2scan": {"electron_barrier_ev": null, "hole_barrier_ev": null}, "hse06": {"electron_barrier_ev": null, "hole_barrier_ev": null}, "dielectric_dependent_pbe0_at_rest": {"electron_barrier_ev": null, "hole_barrier_ev": null}}, "partly_crystallised_but_counted_with_the_rest": {"stacks": "0 of 10", "cells_of_the_glass": "0 of 6"}, "definitions": "The barrier for holes is the channel's valence edge less the insulator's, and that for electrons is the insulator's conduction edge less the channel's. By our own rule, the glass's valence edge passes over one filled level for every 20 anions, which in oxides usually puts it 0.2 to 0.7 eV under the highest, and with nitrogen can put it further. Its conduction edge passes over up to as many empty levels that are spread over fewer than ten atoms.", "notes_on_the_results": {"why_null": "Most of this design's stacks have no gap, so charge can cross their interfaces and pin the line-up. The mean barriers are left null, as are those of each stack with no gap."}, "run_times": ["r²SCAN and HSE06 on the channel's crystal in our DFT code (8 atoms): 26 s on 16 vCPUs (Intel Xeon).", "melt, quench and vibrations of the glass with PET-MAD, 6 runs (119 atoms): 2,184 to 2,567 s each on 4 vCPUs (AMD EPYC).", "r²SCAN relaxation of the glass in our DFT code, 6 runs (119 atoms): 237 to 521 s each on 16 vCPUs (Intel Xeon).", "levels of the glass in our DFT code, once with HSE06 and twice with dielectric-dependent PBE0, 6 runs (119 atoms): 256 to 928 s each on 16 vCPUs (AMD EPYC, Intel Xeon).", "melt and quench of the insulator on the channel with PET-MAD, 10 runs (234 atoms): 526 to 2,603 s each on 16 vCPUs (AMD EPYC, Intel Xeon).", "r²SCAN relaxation of the stack in our DFT code, 10 runs (234 atoms): 200 to 549 s each on 16 vCPUs (AMD EPYC, Intel Xeon)."]}